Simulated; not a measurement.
{"formula": "Zn5Al4", "space_group": "I4/mmm", "property": "Bader charges", "method": {"name": "r²SCAN, with Bader's analysis of the density", "program": "our DFT code", "known_error": "In our tests on over 100 crystals, our DFT code's and VASP's mean charges of an element differed by 0.01 e in the median, and by about 0.3 e at most, in perchlorates, where our DFT code's match a calculation with all the electrons."}, "notes": ["Sites are numbered by element in the order of the structure's list, and are given only where an element's atoms differ by 0.05 e or more.", "A Bader charge is not an oxidation state: in a salt it's usually smaller, and in an alloy it also counts how the atoms share the space.", "Our own script averages the atoms' charges, and gives any maximum of the density on a bond between two like atoms of a non-metal or metalloid to those atoms.", "Electrons between the atoms, as in an electride, count as an atom's unless the density has a maximum there."], "values": {"mean_charges_e": {"Zn": -0.33, "Al": 0.41}, "charges_of_unlike_sites_e": {"Zn1": -0.39, "Zn2": -0.31}, "mean_basin_volumes_Å3": {"Zn": 16.1, "Al": 14.2}}, "structure": {"cell": {"a": 8.369, "c": 3.92}, "sites": [["Zn", "2a", 0, 0, 0], ["Zn", "8i", 0.335, 0, 0], ["Al", "8h", 0.3331, 0.3331, 0]], "relaxed_in": "r²SCAN", "starting_structure": "a calculated one from the Alexandria database"}, "ground_state": {"method": "r²SCAN", "program": "our DFT code", "energy_above_hull_meV_per_atom": 47, "magnetic_order": "none"}, "notes_on_the_results": {"notes": ["The remaining notes are on the crystal's structure and ground state.", "Another structure of this formula, one from Alexandria in space group I4/mmm too but with its atoms arranged differently, lies 7 meV per atom below the crystal."]}, "run_times": {"this_property": ["Our DFT code, r²SCAN single point with Bader charges (9 atoms, 648 k-points): 14 s on 4 vCPUs (AMD EPYC)."]}}